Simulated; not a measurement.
{"formula": "Ba2EuNbO6", "space_group": "Fm-3m", "property": "infrared spectrum", "method": {"name": "r²SCAN, from the harmonic vibrations at Γ and the Born charges, with those charges from Berry phases, and with the electronic permittivity in HSE06", "program": "dft", "known_error": "In our tests of r²SCAN on 200 measured infrared and Raman lines of 41 crystals, half of the frequencies were within 1.6% and nine in ten within 7%, soft ones worst, but no intensity was compared with a measurement; none of those tests was on a magnet."}, "notes": ["In our tests HSE06's electronic permittivity was 5% below the measured one in MnO, but 20 and 51% above it in two compounds of Eu.", "By symmetry, the optical modes are A1g + Eg + 2T2g, seen in Raman spectra alone; 4T1u, seen in infrared spectra alone; and T1g + T2u, seen in neither.", "Only a few kinds of bond are examined in naming a mode's motion, so it may also stretch others.", "The magnetic order has less symmetry than the atoms, and the modes are averaged over its domains, so any splitting that it causes is left out.", "The lines are at their harmonic, transverse frequencies, and a negative one is imaginary. Stability away from Γ wasn't calculated. Intensities are areas, averaged over directions and for a mole of the formula as it's written. A relative one has the largest as 100, and is null where symmetry forbids the line. Only the main shares of the kinetic energy are given.", "The remaining notes are on the crystal's structure and ground state.", "A real form can lie above another if it is made at high pressure or temperature. DFT can also misrank two forms, as r²SCAN puts rutile above anatase, and hcp Co above bcc.", "r²SCAN puts Eu's filled 4f levels too high, which narrows the gap of a compound of divalent Eu or closes it, and its volume can be 5% too small. It also binds trivalent Eu too weakly, by about 0.6 eV for each Eu atom beyond its usual error, in our test against measurement.", "Beside the open 4f shell of trivalent Ce, Eu or Yb, the gap in r²SCAN usually opens at the 4f levels, and was 4 to 8 times too narrow in our tests on five oxides.", "r²SCAN can choose the wrong magnetic order, or give one to a crystal that really has none."], "caution": "Some of these results are doubtful; see the notes after them.", "structure": {"cell": {"a": 8.538}, "sites": [["Ba", "8c", 0.25, 0.25, 0.25], ["Eu", "4a", 0, 0, 0], ["Nb", "4b", 0.5, 0.5, 0.5], ["O", "24e", 0.2665, 0, 0]], "relaxed_in": "r²SCAN", "starting_structure": "a calculated one from the Materials Project"}, "values": {"infrared_active_lines": 4, "strongest_line_cm-1": null, "as_calculated_for_the_unstable_structure": {"strongest_line_cm-1": 503, "its_intensity_km_per_mol": 6011, "total_intensity_km_per_mol": 13991, "highest_polar_longitudinal_frequency_cm-1": 717, "lines": [{"frequency_cm-1": -108, "symmetry": "T1g", "relative_intensity": null, "raman_active": false, "kinetic_energy": "O 100%", "motion": "turns NbO₆ groups"}, {"frequency_cm-1": 69, "symmetry": "T1u", "relative_intensity": 47, "raman_active": false, "kinetic_energy": "Ba 46%, O 43%"}, {"frequency_cm-1": 85, "symmetry": "T2g", "relative_intensity": null, "raman_active": true, "kinetic_energy": "Ba 99%"}, {"frequency_cm-1": 153, "symmetry": "T2u", "relative_intensity": null, "raman_active": false, "kinetic_energy": "O 100%", "motion": "bends NbO₆ groups"}, {"frequency_cm-1": 160, "symmetry": "T1u", "relative_intensity": 55, "raman_active": false, "kinetic_energy": "Eu 58%, O 33%"}, {"frequency_cm-1": 285, "symmetry": "T1u", "relative_intensity": 31, "raman_active": false, "kinetic_energy": "Nb 75%"}, {"frequency_cm-1": 360, "symmetry": "T2g", "relative_intensity": null, "raman_active": true, "kinetic_energy": "O 99%", "motion": "bends NbO₆ groups"}, {"frequency_cm-1": 503, "symmetry": "T1u", "relative_intensity": 100, "raman_active": false, "kinetic_energy": "O 97%", "motion": "stretches Nb–O antisymmetrically"}, {"frequency_cm-1": 512, "symmetry": "Eg", "relative_intensity": null, "raman_active": true, "kinetic_energy": "O 100%", "motion": "stretches Nb–O antisymmetrically"}, {"frequency_cm-1": 799, "symmetry": "A1g", "relative_intensity": null, "raman_active": true, "kinetic_energy": "O 100%", "motion": "stretches Nb–O symmetrically"}]}}, "ground_state": {"method": "r²SCAN", "program": "dft", "energy_above_hull_meV_per_atom": 7, "magnetic_order": "ferromagnetic", "kind_of_order_is_decided_in_this_method": false}, "notes_on_the_results": {"notes": ["No line or strength counts as a value, since the structure is unstable.", "The Born charges, as means over directions and each element's atoms, are 2.73 for Ba, 4.76 for Eu, 7.26 for Nb and −2.91 for O. A line's dipole needn't follow from the mean Born charges, since their principal values run from −4.95 to −1.89 for O. A flat surface's strongest phonon polariton, at which the permittivity is −1, lies at 674 cm⁻¹.", "An imaginary frequency means that in r²SCAN the crystal would distort along that vibration. Moving the atoms along the vibration at 108i cm⁻¹ would lower the space group to I4/m, R-3 or C2/m, or further, depending on how its components are combined.", "The remaining notes are on the crystal's structure and ground state.", "The crystal lies 7 meV per atom above another structure of this formula, one from the Materials Project in space group I4/m.", "Its Eu has a moment of about 6 μB, which marks it as trivalent, or nearly so. The real trivalent ion has no moment in its ground state, since its orbital moment, which is left out here, cancels its spin. r²SCAN also puts its one empty majority-spin 4f level at or just above the Fermi level, which closes any real gap or makes it far too narrow.", "The magnetic order is undecided, since the lowest states are too close to rank with confidence.", "The gap depends on the order: in r²SCAN and on the same k-points, another state, with opposed spins and no net moment, has a gap that is 0.06 eV wider.", "A distortion to a lower symmetry strains the crystal by up to 0.5% and shifts atoms by up to 0.01 Å, which is averaged out in the structure that is given."]}, "run_times": {"this_property": ["r²SCAN finite-difference Γ-point phonons with their ground state (10 atoms, 6×6×6 k-mesh, spin-polarised): 2.8 min on 16 vCPUs (Intel Xeon).", "r²SCAN single point with Berry-phase polarisation (10 atoms, 6×6×6 k-mesh, spin-polarised): 27 s on 4 vCPUs (Intel Xeon).", "r²SCAN single point with Berry-phase polarisation, 8 runs (10 atoms, 6×6×6 k-mesh, spin-polarised): 14 to 38 s each on 16 vCPUs (Intel Xeon), summing to 3.2 min.", "HSE06 single point (10 atoms, 4×4×4 k-mesh, spin-polarised): 17 s on 16 vCPUs (Intel Xeon).", "HSE06 DFPT permittivity and Born charges with their ground state (10 atoms, 4×4×4 k-mesh, further k-points of its own for the field's response, spin-polarised): 3.6 min on 32 vCPUs (Intel Xeon).", "Together these used 3.6 vCPU-hours."]}}